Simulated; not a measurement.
{"formula": "La2TiO5", "space_group": "Pnma", "property": "surface energy and band edges", "of": {"face": "(0 0 1)", "termination": "O, with La at 0.16 Å beneath it as cut"}, "method": {"name": "r²SCAN on a slab, with HSE06 for the band edges that are marked so", "program": "dft", "known_error": "In our tests on ten faces, ionisation energies were on average 0.4 eV off in HSE06 and 0.8 in r²SCAN, and up to 1.1 and 1.7 too low (MgO), and seven faces' affinities 0.3 and 0.4 eV off on average, and up to 0.9 and 1.2; the surface energy is untested."}, "notes": ["The band edges are the crystal's own, and leave out the face's states in the gap.", "The cut breaks 13.8 La–O (2.38 to 3.26 Å) and 4.6 Ti–O (1.89 Å) bonds per nm², for the two new faces together.", "The slab is bare and stoichiometric. A learned potential (PET-OMat) chose its cut and starting positions, from which r²SCAN relaxed it, with its middle held. A reconstruction may have been missed.", "The remaining notes are on the crystal's structure and ground state.", "In a wide-gap oxide of Ti, V, Nb, Ta, Mo or W, the gap in r²SCAN is typically 0 to 15% below the measured edge of absorption, by our tests."], "structure": {"cell": {"a": 11.037, "b": 3.929, "c": 11.432}, "sites": [["La", "4c", 0.096, 0.25, 0.2157], ["La", "4c", 0.1364, 0.25, 0.5607], ["Ti", "4c", 0.1934, 0.25, 0.8722], ["O", "4c", 0.0384, 0.25, 0.83], ["O", "4c", 0.2264, 0.25, 0.0337], ["O", "4c", 0.2618, 0.25, 0.3758], ["O", "4c", 0.281, 0.25, 0.7298], ["O", "4c", 0.4915, 0.25, 0.102]], "relaxed_in": "r²SCAN", "starting_structure": "a measured one from the Crystallography Open Database", "slab": {"atoms": 64, "thickness_A": 22.9, "surface_cell": {"a": 3.93, "b": 11.04, "gamma": 90.0}}}, "values": {"surface_energy_J_per_m2": 1.25, "ionisation_energy_eV": 5.36, "electron_affinity_eV": 1.52, "ionisation_energy_hse06_eV": 6.05, "electron_affinity_hse06_eV": 0.92, "gap_at_face_eV": 3.13, "filled_surface_states_above_valence_top_eV": 0.23, "empty_surface_states_below_conduction_bottom_eV": 0.49, "tensile_surface_stress_averaged_over_directions_N_per_m": 2.1, "outer_atoms_move_out_from_slab_middle_A": {"O": -0.03}}, "ground_state": {"method": "r²SCAN", "program": "dft", "energy_above_hull_meV_per_atom": 0, "magnetic_order": "none"}, "run_times": {"this_property": ["The learned potential PET-OMat, first guess at the structure, which DFT may not use (32 atoms): 8 s on 4 vCPUs (AMD EPYC).", "The learned potential PET-OMat, screening and relaxations of candidate slabs, 3 runs (at most 128 atoms): from 1.8 min (1 face) to 12 min (14 faces) on 16 vCPUs, summing to 18 min.", "r²SCAN relaxation in a fixed cell, 6 runs (cell with vacuum): from 96 s (32 atoms, 10 k-points, 6 steps) to 85 min (192 atoms, 4 k-points, 8 steps) on 16 vCPUs (AMD EPYC), summing to 2.2 h.", "r²SCAN single point, 7 runs (cell with vacuum): from 27 s (64 atoms, 4 k-points) to 26 min (192 atoms, 4 k-points) on 16 vCPUs (AMD EPYC), summing to 38 min.", "r²SCAN single point, 5 runs (32 atoms): from 35 s (36 k-points) to 93 s (12 k-points, cell with vacuum) on 4 vCPUs (AMD EPYC), summing to 4.4 min.", "r²SCAN single point with band energies (192 atoms, 4 k-points, bands at 12 k-points, cell with vacuum): 11 min on 32 vCPUs (AMD EPYC).", "r²SCAN single point with band energies, 2 runs (32 atoms, bands at 1 k-point): 26 s (12 k-points) and 35 s (24 k-points) on 4 vCPUs (AMD EPYC).", "r²SCAN single point with band energies, 2 runs (12 k-points, bands at 21 k-points, cell with vacuum): 3.8 min (64 atoms) and 4.4 min (96 atoms) on 16 vCPUs (AMD EPYC).", "HSE06 single point with band energies (32 atoms, 12 k-points, bands at 2 k-points): 3.1 min on 16 vCPUs (AMD EPYC).", "HSE06 single point (128 atoms, 2 k-points, cell with vacuum): 3.0 h on 32 vCPUs (Intel Xeon).", "HSE06 single point, 2 runs (cell with vacuum): 6.1 min (32 atoms, 8 k-points) and 23 min (64 atoms, 4 k-points) on 16 vCPUs (AMD EPYC).", "Together these used 164 vCPU-hours.", "These runs were for 3 cuts of its faces together."]}}